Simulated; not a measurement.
{"formula": "Cu2SiTe3", "space_group": "Cc", "property": "point defect", "of": {"defect": "Si on Cu's site", "site": ["Cu", "4a", 0.0127, 0.2534, 0.5045]}, "method": {"name": "HSE06 supercell at one k-point, with the atoms held where r²SCAN+rVV10 left them after a search in PBEsol, and corrected for its size", "program": "VASP 6.6.1, with our DFT code for the band gap and the permittivities, our DFT code for the step to the valence-band top, and pydefect 0.10.1 for the correction", "known_error": "This sort of defect wasn't checked systematically, but donors' levels deeper than 0.1 eV were 0.3 eV from measured ones on average, and anion vacancies' 0.5 eV. Any check of this hybrid's levels against measurement, here or in the notes, used r²SCAN's step from the supercell's highest filled level to the valence-band top. None was repeated with the hybrid's own step, which is used here. That step is calculated in our DFT code, and is taken to be the same in VASP."}, "notes": ["Charges from +3 to −1 were calculated, in a supercell of 48 atoms whose images lie 11.0 Å apart. There, at one mean-value k-point, away from Γ, VASP relaxed 22 defect structures with PBEsol, and then, with r²SCAN+rVV10, the best at each charge that the defect held. A relaxation stops, often at its first step in the second functional, once it is predicted to gain under 4 meV more in the first or 8 meV in the second, and that gain is counted. One that runs out of steps may have up to 50 meV left. The size correction (after Kumagai and Oba) uses a static permittivity of 11.8 to 14.0 by axis, from our DFT code's perturbation theory with r²SCAN. That functional gives this crystal a direct gap of only 0.52 eV, so the permittivity is a rough one, from a coarse k-mesh that avoids the points of high symmetry. Of two sites it is on the one that is lowest at a charge of +3, by 0.10 eV in PBEsol. Its other charges were started only there, and on another site its levels may differ.", "The remaining notes are on the crystal's structure and ground state.", "The ground state's two gaps alone don't show whether spin–orbit coupling has inverted the bands.", "r²SCAN+rVV10 puts Cu's and Ag's filled d levels too high, so such a compound's gap is typically 0.6 to 1.1 eV too narrow, and can close.", "With spin–orbit coupling a gap in r²SCAN+rVV10 is usually too narrow, unless the bands are inverted, so it needn't be nearer the real one than the gap without."], "caution": "Some of these results are doubtful; see the notes after them.", "structure": {"cell": {"a": 7.191, "b": 12.532, "c": 7.208, "beta": 108.97}, "sites": [["Cu", "4a", 0, 0.0851, 0], ["Cu", "4a", 0.0127, 0.2534, 0.5045], ["Si", "4a", 0.0219, 0.415, 0.0201], ["Te", "4a", 0.3799, 0.084, 0.1345], ["Te", "4a", 0.3858, 0.2481, 0.6329], ["Te", "4a", 0.391, 0.4151, 0.1265]], "relaxed_in": "r²SCAN+rVV10", "starting_structure": "a calculated one from the Materials Project"}, "values": {"host_band_gap_eV": 0.87, "stable_charges": [1, -1], "further_charges_may_be_stable": true, "transition_levels": [{"charges": "+1/-1", "above_valence_band_eV": 0.58, "below_conduction_band_eV": 0.29}]}, "ground_state": {"method": "r²SCAN+rVV10", "program": "our DFT code", "energy_above_hull_meV_per_atom": 21, "magnetic_order": "none"}, "notes_on_the_results": {"notes": ["VASP then ran HSE06 on five of the defect's structures and on the perfect cell, with the atoms held. Those are the states that were stable in r²SCAN or might become so, and the hybrid hasn't tested any other charge. The valence-band top is the perfect cell's highest level, moved by HSE06's own step from its k-point to the true top, and the gap of 0.9 eV is HSE06's by our DFT code. These values leave out spin–orbit coupling, which narrows the ground state's gap by 0.15 eV. The step from the perfect cell's highest filled level to the valence-band top is 0.11 eV, by two HSE06 runs in our DFT code on r²SCAN+rVV10's structures: the perfect supercell at its one k-point, and the crystal's own cell on a k-mesh. Having only one k-point shifts that level, usually downwards through the exact exchange, and counting the step from it cancels that error.", "As the Fermi level rises through the gap, the defect's charge goes from +1 to −1. (+1/−1) lies 0.58 eV above the valence-band top and 0.29 eV below the conduction-band bottom. It takes more than one electron at once, but there the charge 0 lies 0.09 eV higher, so near that a negative U isn't shown.", "Counting from the valence-band top, the study from r²SCAN+rVV10's energies, in the same gap, has (+1/0) at 0.62 eV; (0/−1) at 0.69 eV.", "At a charge of +1, it has 1 Cu at 2.46 Å, 3 Te at 2.64 to 2.90 Å and 2 Si at 2.78 to 2.92 Å, where Cu had 4 Te at 2.54 Å (of which 1 Te is now 4.40 Å away), and lies 2.0 Å off the site. At a charge of −1, it has 1 Si at 2.32 Å and 3 Te at 2.53 to 2.66 Å, where Cu had 4 Te at 2.54 Å (of which 1 Te is now 3.79 Å away), and lies 1.5 Å off the site.", "At a charge of +1 it has moved so far that it is really an interstitial beside a vacancy. Only the nearest neighbours are listed, so longer bonds may be left out.", "The remaining notes are on the crystal's structure and ground state.", "Only estimates put some other structures of this formula higher, so one may still be lower. They rest on stored DFT results in our DFT code's r²SCAN, shifted by a fit to the scale of our DFT code's r²SCAN+rVV10. Only the shift depends on structures that a learned potential relaxed."]}, "run_times": {"this_property": ["Our DFT code, r²SCAN single point (12 atoms, 36 k-points): 15 s on 4 vCPUs (Intel Xeon 6975P-C).", "Our DFT code, r²SCAN single point (12 atoms, 135 k-points): 18 s on 16 vCPUs (AMD EPYC).", "Our DFT code, r²SCAN single point with band energies (12 atoms, 80 k-points, bands at 146 k-points): 3 s on one H100 GPU.", "Our DFT code, r²SCAN single point with band energies (12 atoms, 80 k-points, bands at 37 k-points): 42 s on 4 vCPUs (Intel Xeon Platinum 8488C).", "Our DFT code, r²SCAN single point with band energies (12 atoms, 80 k-points, bands at 15 k-points): 9 s on 16 vCPUs (AMD EPYC).", "Our DFT code, HSE06 single point with band energies (12 atoms, 60 k-points, bands at 4 k-points): 4.3 min on 16 vCPUs (AMD EPYC).", "Our DFT code, HSE06 single point (12 atoms, 60 k-points): 3.3 min on 16 vCPUs (AMD EPYC).", "Our DFT code, r²SCAN single point with band energies (12 atoms, 4×4×4 k-mesh, bands at 4 k-points): 17 s on 4 vCPUs (Intel Xeon 6975P-C).", "Our DFT code, r²SCAN DFPT permittivity and Born charges with their ground state (12 atoms, 3×3×3 k-mesh): 14 min on 4 vCPUs (Intel Xeon 6975P-C).", "Our DFT code, r²SCAN DFPT Γ-point phonons with their ground state (12 atoms, 3×3×3 k-mesh): 40 min on 16 vCPUs (Intel Xeon).", "pydefect, finite-size charge corrections, 27 runs: 2 to 5 s each on 4 vCPUs, summing to 65 s.", "Our DFT code, HSE06 single point of the perfect supercell for the step to the valence-band top (48 atoms, 1 k-point): 35 s on 16 vCPUs (Intel Xeon).", "Our DFT code, HSE06 single point with band edges for the step to the valence-band top (12 atoms, 80 k-points): 89 s on 16 vCPUs (Intel Xeon).", "Its runs, timed or not, include those on the perfect crystal, and the semilocal search for the defect's structures."]}}